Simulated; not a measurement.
{"material": "amorphous SiO₂/largely crystalline HfO₂ with an oxide layer of 50% Ga and 50% Mo", "family": "dipole layers between amorphous silica and largely crystalline hafnia", "design": {"dopant": "Ga", "codopant": "Mo", "share": 50}, "added_cations_1e14_per_cm2": {"Ga": 3.63, "Mo": 3.63}, "method": "Learned potentials made this structure. NEP89 quenched the two films, and PET-MAD relaxed them, and then, with every mass set to 25 u, melted the middle of the stack at 5000 K, held it at 3200 K for 4.5 ps, cooled it to 1400 K in 9 ps and then to 100 K, and relaxed it. r²SCAN at 500 eV (PAW, Γ point, dipole correction) then relaxed it for up to 12 steps, towards 0.12 eV/Å. Atoms tagged 0 stayed where the potentials put them, and those tagged 2 moved as one body. The undoped stacks' and crystalline oxides' values were calculated beforehand in the DFT code, with the same PAW files. A threshold shift is the vacuum step of a blank, which is the same stack with a layer of HfO₂, less this stack's.", "check_against_measurements": "This method missed its check: for six elements, differences between mean shifts were 0.32 V off, where 0.25 was allowed and predicting no change gives 0.44. That supports a large change's direction, and not its size. The other quantities are unchecked. No measured shift was compared for Ga. No measured shift was compared for Mo.", "limits": "There is no silicon channel, gate metal or fixed charge, and the layer was put at the interface by hand. The potentials have no explicit long-range electrostatics. PET-MAD's energies favour large dipoles more than r²SCAN's do, so it probably exaggerates differences between layers. The slab's free faces can set its gap. The melt's height is fixed by an assumed volume for each oxide, which the added thickness mostly repeats.", "note": "This is one small glass. Its step scatters from glass to glass by 0.6 to 1.2 V, depending on the layer, so only the mean of many is a prediction. A state's shares are as the DFT code divides it among the atoms, and another division would give other shares.", "zero_of_the_shifts": "The blank only adds HfO₂ to HfO₂, which should shift nothing, yet its vacuum step lies 0.26 ± 0.05 V from that of the stack with no layer, for an unknown cause. So the zero of these shifts is unsure by about that much, and those from the blank were mostly more negative than the measured ones.", "threshold_shift_of_all_cells_V": {"mean": -0.004, "standard_error": 0.075, "cells": 128, "mean_from_the_stack_with_no_layer": 0.261}, "r2SCAN": {"vacuum_step_hafnia_less_silica_eV": -2.065, "slab_gap_eV": 2.97, "highest_filled_state_shares": {"O": 0.96, "Si": 0.0, "Hf": 0.03, "Ga": 0.0, "Mo": 0.01}, "lowest_empty_state_shares": {"O": 0.37, "Si": 0.0, "Hf": 0.05, "Ga": 0.0, "Mo": 0.58}, "threshold_shift_V": 0.37, "largest_force_left_eV_per_angstrom": 0.077, "dopants": {"Ga": {"effective_coordination_number": 4.05, "oxygen_bond_angstrom": 1.868, "share_of_its_oxygens_on_Si": 0.38, "share_of_its_oxygens_on_Hf": 0.56}, "Mo": {"effective_coordination_number": 4.04, "oxygen_bond_angstrom": 1.798, "share_of_its_oxygens_on_Si": 0.0, "share_of_its_oxygens_on_Hf": 0.67}}, "Si_O_Si_bridges": 44, "oxygens_on_one_Si": 8, "O_O_bonds": 0}, "structure_from_the_learned_potentials": {"cell_angstrom": [10.5, 10.5, 30.0], "elements": "O O O O O Si Si O O O O O O O Si O O Si O O O Si Si Si Si O O Si O O O Si O Si O O O O O O O Si O O O Si O Si O O Si Si O O Si O Si O O Si Si O O O Si O Si O O Si O Si O O O O Hf Hf O Hf Hf O O O O O O O O Hf O O Hf Hf O Hf O Hf Hf O O O Hf O Hf Hf O Hf O Hf O O O O Hf O Hf Hf O Hf O Hf O Hf O O O O O O O O O O O O O O O Hf Hf Hf O O O Ga O Mo O O O Mo O O O O O O O O O Mo O Ga Ga Mo O O Ga O", "tags": "00010000110000011110000101110100111110010010011010111110110100111001111021121221221111122221212221111121122211212212122211121112221211222121211211111111111111111111111111", "positions_angstrom": [[8.595, 2.858, 5.357], [7.49, 2.323, 7.668], [4.572, 2.184, 7.952], [4.26, 6.579, 12.046], [8.938, 7.068, 8.609], [7.246, 3.088, 6.258], [4.482, 1.883, 6.363], [7.182, 4.684, 6.541], [7.787, 3.07, 11.782], [7.266, 0.311, 11.454], [0.291, 10.341, 8.022], [3.583, 8.041, 5.906], [9.866, 8.601, 6.316], [5.073, 6.066, 6.47], [10.054, 2.414, 5.96], [9.982, 4.638, 11.676], [3.81, 8.68, 10.605], [4.954, 1.351, 9.262], [3.546, 0.798, 9.964], [5.875, 2.416, 5.679], [7.478, 7.368, 6.507], [3.532, 6.531, 6.51], [8.811, 2.454, 8.59], [4.379, 8.199, 12.059], [6.568, 6.095, 7.044], [8.781, 3.775, 9.479], [0.373, 9.108, 16.918], [4.149, 2.426, 13.221], [2.935, 6.519, 8.03], [3.402, 4.901, 10.134], [10.207, 0.818, 5.622], [3.209, 9.513, 6.493], [1.896, 5.452, 12.216], [10.149, 8.822, 11.833], [3.508, 8.985, 13.24], [2.905, 1.506, 12.849], [9.007, 1.155, 9.512], [2.65, 5.409, 5.696], [6.499, 6.269, 8.665], [5.991, 2.196, 10.136], [4.184, 0.282, 6.118], [2.167, 3.931, 6.237], [0.99, 5.732, 9.749], [8.343, 9.506, 8.134], [10.048, 2.59, 7.57], [7.669, 6.821, 9.65], [5.582, 1.888, 12.668], [9.527, 10.202, 9.032], [7.825, 5.72, 10.833], [0.786, 3.398, 5.533], [3.428, 5.197, 11.755], [1.814, 9.528, 16.301], [10.02, 9.386, 10.312], [5.432, 10.283, 8.977], [0.584, 5.787, 11.337], [2.064, 4.099, 7.871], [3.918, 9.77, 9.432], [0.694, 9.697, 12.655], [1.741, 9.798, 5.898], [8.564, 4.272, 10.994], [8.673, 8.107, 7.34], [3.147, 9.31, 8.095], [0.06, 7.257, 11.724], [5.875, 8.759, 12.336], [7.272, 9.19, 11.644], [3.262, 2.797, 5.832], [2.335, 5.307, 8.942], [7.286, 8.244, 10.315], [4.898, 0.735, 18.653], [6.729, 1.84, 11.546], [7.558, 7.848, 18.585], [0.245, 10.005, 6.432], [3.839, 2.685, 24.576], [5.108, 9.807, 20.986], [7.814, 7.144, 15.622], [1.398, 2.685, 24.636], [9.071, 0.81, 20.487], [2.547, 4.434, 24.211], [9.047, 7.934, 22.622], [8.927, 8.322, 17.033], [10.458, 6.183, 23.112], [9.088, 9.689, 24.572], [1.786, 5.518, 17.296], [10.263, 0.684, 18.956], [2.105, 5.0, 20.141], [2.381, 2.858, 16.65], [7.601, 1.592, 14.474], [9.087, 2.688, 24.575], [6.646, 2.686, 24.629], [2.546, 0.934, 24.21], [6.327, 0.936, 22.811], [5.95, 4.313, 19.722], [7.793, 4.436, 24.203], [3.81, 1.209, 16.752], [1.397, 9.682, 24.635], [10.46, 2.686, 23.106], [9.05, 0.942, 22.618], [3.956, 4.502, 20.438], [0.991, 9.689, 19.146], [6.913, 2.068, 16.81], [4.519, 2.544, 20.782], [7.803, 9.504, 20.593], [2.546, 7.933, 24.212], [2.62, 10.112, 20.354], [0.993, 6.196, 19.016], [5.208, 6.186, 23.102], [6.323, 4.436, 22.812], [7.794, 7.935, 24.204], [4.599, 3.002, 17.545], [6.251, 2.604, 18.71], [3.799, 0.936, 22.624], [3.946, 5.031, 15.584], [6.647, 6.187, 24.628], [3.84, 9.688, 24.582], [8.819, 7.79, 20.471], [3.798, 7.94, 22.625], [3.746, 8.24, 20.514], [7.796, 0.936, 24.202], [1.075, 0.935, 22.82], [10.462, 9.684, 23.105], [9.889, 2.646, 21.028], [9.071, 4.425, 20.504], [2.674, 8.229, 15.909], [5.209, 2.686, 23.103], [4.83, 10.228, 15.891], [9.262, 3.827, 16.022], [7.807, 10.116, 17.57], [1.073, 4.437, 22.825], [1.399, 6.184, 24.643], [3.842, 6.186, 24.579], [10.338, 9.634, 21.0], [6.647, 9.687, 24.63], [4.795, 6.338, 20.91], [2.164, 7.802, 19.412], [9.044, 4.442, 22.62], [3.795, 4.44, 22.622], [9.088, 6.185, 24.584], [7.169, 5.208, 17.385], [1.075, 7.93, 22.823], [6.455, 9.765, 19.112], [5.208, 9.687, 23.106], [6.059, 6.265, 18.951], [10.244, 6.168, 20.923], [6.324, 7.937, 22.813], [10.27, 4.535, 18.861], [2.186, 10.42, 13.322], [4.003, 3.942, 12.609], [8.293, 0.703, 15.922], [7.18, 1.208, 19.811], [5.45, 6.86, 16.985], [8.677, 9.553, 15.333], [6.265, 6.293, 15.539], [2.068, 0.166, 15.161], [8.634, 8.864, 12.461], [2.4, 10.388, 17.617], [9.807, 1.331, 16.226], [5.297, 7.34, 14.465], [7.732, 6.047, 20.322], [5.11, 8.17, 19.096], [4.115, 5.316, 18.484], [10.129, 8.036, 18.972], [8.933, 4.656, 17.437], [4.521, 2.366, 14.855], [4.198, 8.75, 15.049], [4.005, 0.803, 20.559], [3.21, 4.43, 16.994], [6.523, 4.608, 14.847], [8.199, 3.457, 18.86], [6.334, 2.788, 15.156], [9.666, 6.322, 17.213]]}, "structure_after_r2SCAN": {"cell_angstrom": [10.5, 10.5, 30.0], "elements": "O O O O O Si Si O O O O O O O Si O O Si O O O Si Si Si Si O O Si O O O Si O Si O O O O O O O Si O O O Si O Si O O Si Si O O Si O Si O O Si Si O O O Si O Si O O Si O Si O O O O Hf Hf O Hf Hf O O O O O O O O Hf O O Hf Hf O Hf O Hf Hf O O O Hf O Hf Hf O Hf O Hf O O O O Hf O Hf Hf O Hf O Hf O Hf O O O O O O O O O O O O O O O Hf Hf Hf O O O Ga O Mo O O O Mo O O O O O O O O O Mo O Ga Ga Mo O O Ga O", "tags": "00010000110000011110000101110100111110010010011010111110110100111001111021121221221111122221212221111121122211212212122211121112221211222121211211111111111111111111111111", "positions_angstrom": [[8.595, 2.858, 5.357], [7.49, 2.323, 7.668], [4.572, 2.184, 7.952], [4.266, 6.522, 11.991], [8.938, 7.068, 8.609], [7.246, 3.088, 6.258], [4.482, 1.883, 6.363], [7.182, 4.684, 6.541], [7.799, 3.057, 11.763], [7.164, 0.308, 11.483], [0.291, 10.341, 8.022], [3.583, 8.041, 5.906], [9.866, 8.601, 6.316], [5.073, 6.066, 6.47], [10.054, 2.414, 5.96], [9.988, 4.623, 11.657], [3.83, 8.668, 10.595], [4.917, 1.358, 9.274], [3.505, 0.788, 9.945], [5.875, 2.416, 5.679], [7.478, 7.368, 6.507], [3.532, 6.531, 6.51], [8.811, 2.454, 8.59], [4.365, 8.14, 12.041], [6.568, 6.095, 7.044], [8.77, 3.783, 9.466], [0.285, 8.883, 16.931], [4.102, 2.389, 13.26], [2.935, 6.519, 8.03], [3.369, 4.846, 10.141], [10.207, 0.818, 5.622], [3.209, 9.513, 6.493], [1.874, 5.497, 12.214], [10.105, 8.814, 11.83], [3.449, 8.878, 13.216], [2.944, 1.385, 12.837], [8.999, 1.154, 9.515], [2.65, 5.409, 5.696], [6.499, 6.269, 8.665], [5.901, 2.219, 10.196], [4.184, 0.282, 6.118], [2.167, 3.931, 6.237], [0.992, 5.754, 9.741], [8.343, 9.506, 8.134], [10.048, 2.59, 7.57], [7.665, 6.825, 9.648], [5.624, 2.011, 12.768], [9.527, 10.202, 9.032], [7.831, 5.723, 10.83], [0.786, 3.398, 5.533], [3.388, 5.16, 11.754], [1.703, 9.337, 16.281], [9.997, 9.386, 10.315], [5.429, 10.301, 9.002], [0.564, 5.798, 11.321], [2.064, 4.099, 7.871], [3.917, 9.767, 9.429], [0.656, 9.668, 12.664], [1.741, 9.798, 5.898], [8.564, 4.272, 10.981], [8.673, 8.107, 7.34], [3.147, 9.31, 8.095], [-0.009, 7.246, 11.709], [5.853, 8.699, 12.374], [7.225, 9.181, 11.653], [3.262, 2.797, 5.832], [2.335, 5.307, 8.942], [7.26, 8.243, 10.318], [4.852, 0.411, 18.688], [6.698, 1.862, 11.568], [7.504, 7.559, 18.592], [0.245, 10.005, 6.432], [3.738, 2.351, 24.597], [5.039, 9.502, 21.026], [7.56, 7.002, 15.611], [1.297, 2.35, 24.658], [9.012, 0.483, 20.506], [2.446, 4.1, 24.232], [8.946, 7.599, 22.643], [8.838, 8.035, 16.999], [10.358, 5.849, 23.133], [8.987, 9.355, 24.593], [1.659, 5.221, 17.355], [10.217, 0.342, 18.995], [2.032, 4.355, 20.135], [2.336, 2.636, 16.543], [7.566, 1.382, 14.511], [8.986, 2.354, 24.596], [6.545, 2.352, 24.65], [2.445, 0.6, 24.231], [6.226, 0.602, 22.832], [5.897, 4.026, 19.708], [7.692, 4.101, 24.224], [3.726, 0.974, 16.763], [1.297, 9.348, 24.656], [10.36, 2.351, 23.127], [8.949, 0.608, 22.64], [3.95, 4.129, 20.452], [0.925, 9.331, 19.129], [6.607, 1.806, 16.78], [4.569, 2.197, 20.864], [7.752, 9.188, 20.6], [2.445, 7.598, 24.233], [2.576, 9.792, 20.326], [1.052, 5.754, 19.214], [5.108, 5.852, 23.123], [6.222, 4.102, 22.833], [7.693, 7.601, 24.225], [4.284, 2.717, 17.902], [6.169, 2.291, 18.72], [3.698, 0.602, 22.646], [3.986, 4.816, 15.762], [6.546, 5.852, 24.649], [3.739, 9.354, 24.603], [8.79, 7.483, 20.452], [3.697, 7.606, 22.646], [3.692, 7.928, 20.567], [7.695, 0.602, 24.223], [0.974, 0.601, 22.842], [10.361, 9.349, 23.126], [9.769, 2.347, 21.019], [8.919, 4.115, 20.47], [2.55, 8.04, 15.863], [5.108, 2.351, 23.124], [4.733, 10.026, 15.859], [9.076, 3.504, 15.974], [7.638, 9.826, 17.534], [0.972, 4.102, 22.846], [1.299, 5.849, 24.664], [3.741, 5.852, 24.6], [10.273, 9.252, 20.996], [6.546, 9.352, 24.651], [4.687, 5.998, 20.955], [2.074, 7.446, 19.565], [8.943, 4.108, 22.641], [3.695, 4.106, 22.643], [8.987, 5.851, 24.604], [6.973, 4.928, 17.332], [0.974, 7.596, 22.844], [6.391, 9.454, 19.138], [5.107, 9.353, 23.127], [5.975, 5.99, 18.943], [10.2, 5.817, 20.961], [6.224, 7.603, 22.834], [10.037, 4.468, 18.801], [2.162, 10.34, 13.329], [3.885, 3.899, 12.654], [8.144, 0.416, 15.943], [7.158, 0.91, 19.795], [5.335, 6.68, 17.034], [8.667, 9.321, 15.329], [6.063, 6.072, 15.55], [1.98, 0.011, 15.176], [8.595, 8.885, 12.461], [2.324, 10.141, 17.615], [9.588, 1.093, 16.428], [5.086, 7.098, 14.458], [7.648, 5.773, 20.358], [5.055, 7.868, 19.166], [3.997, 5.133, 18.567], [10.075, 7.636, 18.908], [8.76, 4.43, 17.326], [4.441, 2.231, 14.892], [4.079, 8.556, 15.025], [3.955, 0.489, 20.556], [3.112, 4.173, 17.08], [6.448, 4.428, 14.79], [8.102, 3.182, 18.796], [6.278, 2.605, 15.072], [9.415, 6.047, 16.875]]}, "run_times": ["melt and quench of 2 cells with the learned potential PET-MAD, 64 runs (170 atoms): 2,516 to 6,238 s each on 4 vCPUs (AMD EPYC, Intel Xeon).", "r²SCAN relaxation, 128 runs (170 atoms): 104 to 777 s each on 16 vCPUs (AMD EPYC, Intel Xeon).", "HSE06 single point, 4 runs (170 atoms): 717 to 987 s each on 16 vCPUs (AMD EPYC, Intel Xeon)."]}